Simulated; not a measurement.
{"material": "amorphous N₄₃Si₃₁H₂₆ at 2.112 g/cm³", "nominal_atomic_percent": {"H": 26.0, "N": 43.0, "Si": 31.0}, "how_its_cells_were_made": "Learned potentials (NEPs) cooled 6 melts of about 120 atoms (starting temperature 4000 K) at 8.8 K/ps, at the stated density. Of several coolings of each, the amorphous one of lowest energy was annealed by the learned potential PET-MAD. The amorphous ones were 3 from NEP89 and 3 from the NEP fitted to PBEsol. VASP, in r²SCAN+rVV10 without spin, then relaxed each glass's atoms at 0 K. Springs hindered gas molecules from forming while it was hot. The density is an input. So fast a quench leaves far more dangling bonds than a real film has, and the composition may really crystallise or unmix.", "cell": "Number 6 of 6. One cell's values scatter about the glass's.", "atoms_in_the_cell": {"H": 31, "N": 51, "Si": 37}, "structure": {"method": "A learned potential's quench, last relaxed in r²SCAN+rVV10 by our DFT code.", "cubic_cell_side_angstrom": 11.196, "positions_angstrom": {"H": [[6.28, 2.13, 7.01], [6.89, 3.67, 6.72], [0.16, 6.32, 6.56], [4.58, 0.12, 3.69], [0.5, 1.94, 7.6], [8.43, 6.13, 7.25], [9.04, 1.58, 10.93], [1.94, 0.12, 9.08], [10.33, 0.83, 2.52], [0.05, 8.6, 4.66], [9.12, 10.16, 5.81], [7.12, 5.81, 3.71], [8.7, 7.91, 3.6], [7.54, 0.47, 3.53], [9.16, 8.36, 8.28], [9.26, 2.64, 8.22], [4.79, 7.54, 7.16], [8.9, 4.07, 3.22], [1.17, 5.33, 4.45], [2.38, 10.99, 5.65], [4.65, 3.47, 5.87], [6.75, 6.29, 7.16], [0.4, 6.74, 3.21], [1.28, 1.52, 3.63], [6.12, 8.98, 5.01], [8.85, 0.45, 8.83], [6.73, 2.39, 4.52], [4.42, 6.02, 6.74], [3.08, 3.65, 8.11], [10.11, 1.23, 5.01], [0.5, 3.5, 8.56]], "N": [[6.27, 4.52, 1.64], [5.7, 8.45, 4.25], [11.09, 6.29, 0.86], [0.2, 8.87, 5.63], [4.54, 5.89, 11.13], [8.81, 10.76, 1.42], [10.68, 1.35, 1.71], [2.82, 8.14, 4.99], [4.6, 0.33, 0.32], [8.82, 3.22, 8.92], [6.09, 7.27, 1.78], [6.42, 3.06, 7.38], [11.1, 8.04, 9.86], [6.79, 10.16, 10.31], [8.85, 8.21, 0.17], [2.37, 1.72, 1.24], [1.99, 4.8, 4.71], [11.0, 10.51, 7.72], [6.66, 4.47, 9.94], [4.14, 0.9, 3.21], [1.93, 9.28, 10.56], [2.59, 4.27, 7.47], [8.69, 9.14, 8.73], [8.7, 3.31, 2.57], [2.02, 8.88, 7.82], [3.91, 3.32, 5.16], [2.43, 7.28, 1.09], [1.06, 6.56, 6.97], [10.59, 10.73, 10.46], [10.91, 0.75, 5.38], [9.17, 5.83, 9.93], [6.8, 1.68, 1.34], [8.34, 8.62, 2.98], [6.27, 10.05, 1.88], [2.95, 9.97, 1.91], [4.6, 8.72, 11.19], [2.12, 0.28, 6.52], [4.59, 3.07, 0.05], [2.22, 6.46, 9.48], [6.19, 2.88, 3.82], [6.71, 7.3, 10.07], [11.01, 8.96, 1.43], [7.55, 5.95, 7.71], [3.67, 3.57, 2.67], [0.18, 4.46, 8.75], [4.53, 6.02, 3.75], [4.91, 6.86, 6.42], [0.36, 3.66, 2.29], [2.16, 4.52, 0.41], [10.43, 3.71, 0.06], [6.44, 1.63, 9.71]], "Si": [[7.35, 0.17, 2.09], [10.58, 10.33, 6.05], [6.0, 5.86, 2.74], [0.92, 7.62, 2.08], [6.7, 0.08, 8.9], [3.46, 0.38, 1.67], [7.0, 3.11, 2.3], [5.61, 1.68, 0.02], [4.52, 2.47, 3.69], [5.54, 4.51, 0.04], [1.96, 9.41, 3.42], [3.18, 3.26, 1.02], [0.26, 9.33, 10.99], [7.75, 8.71, 10.11], [1.57, 10.56, 7.89], [9.92, 4.3, 9.7], [0.48, 4.71, 0.86], [3.0, 8.84, 0.63], [6.58, 8.6, 2.76], [2.81, 6.05, 11.1], [10.07, 3.07, 1.59], [7.51, 5.92, 9.41], [1.52, 5.45, 8.22], [1.57, 8.07, 9.31], [3.47, 4.73, 3.91], [1.65, 8.09, 6.28], [4.38, 7.44, 4.85], [1.07, 2.07, 2.3], [9.81, 10.47, 8.91], [10.07, 7.01, 10.84], [5.54, 10.1, 0.31], [0.99, 1.56, 6.23], [7.08, 3.09, 8.98], [2.26, 3.59, 5.91], [5.51, 7.29, 0.13], [9.27, 9.08, 1.58], [9.78, 0.49, 0.39]]}}, "density": {"method": "It's an input.", "g_per_cm3": 2.11}, "pressure": {"method": "The static pressure at that density, in r²SCAN+rVV10 by our DFT code.", "known_error": "It was within 1.5 GPa of VASP's in 19 films. It depends on the quench, and isn't a prediction of a deposited film's stress.", "gpa": -1.1}, "thermal_conductivity": {"method": "Calculated by the harmonic theory of Allen and Feldman, in r²SCAN+rVV10 without spin, by our plane-wave PAW DFT code. That relaxed the cell's atoms again at its volume, to 0.003 eV/Å, and found its force constants by perturbation theory, at 500 eV and the k-point (¼, ¼, ¼). They were interpolated to 4×4×4 wavevectors, with the long-ranged forces of the Born charges. A mode's diffusivity sums its couplings to the others by the heat flux, and we gave that sum's delta function a Gaussian's standard deviation of 1.8 meV, which is four spacings of the lower half of the modes. The modes have Bose–Einstein statistics, and the structure is frozen at every temperature. Anharmonicity, the long free paths of sound waves, any electrons' heat and a film's interfaces are left out.", "known_error": "It failed its check, and can read far too low. For 17 films of silicon nitride, silicon and carbon at room temperature, it gave a median 0.7 of the measured value, and 0.4 to 1.0 for eight in ten. It told them apart no better than one constant does. Hydrogenated silicon came out at a third of the measured value, and a bulk diamond-like carbon at under a tenth. Three carbon films read 0.8 to 1.5 at room temperature, and 0.4 to 0.9 at 100 K.", "cautions": ["Some of these results are doubtful; see the notes after them."], "at_300_k_w_per_m_k": 0.815, "along_x_y_and_z_at_300_k_w_per_m_k": [0.851, 1.06, 0.53], "by_temperature_w_per_m_k": {"100 K": 0.339, "150 K": 0.511, "200 K": 0.641, "250 K": 0.739, "300 K": 0.815, "400 K": 0.918, "500 K": 0.982, "600 K": 1.02}, "notes_on_the_results": {"cautions": ["In this cell, halving or doubling the Gaussian changes the value at 100 K by 11%."]}}, "dielectric_response": {"method": "Perturbation theory in r²SCAN+rVV10 by our DFT code, on a shifted 2×2×2 mesh, with the ions' part from the harmonic modes at Γ. One soft mode can dominate that part in a cell.", "known_error": "These weren't checked against measurements, and defect levels in a quenched cell's gap can inflate them. In 16 cells the electronic constant was a median 7% above that of a method in VASP, and the static one 11%.", "electronic_dielectric_constant": 3.35, "static_dielectric_constant": 6.02, "mean_born_charges_e": {"H": 0.09, "N": -2.1, "Si": 2.82}}, "run_times": ["r²SCAN+rVV10 relaxation, perturbation theory with a field and Allen–Feldman sums in our DFT code (119 atoms): 844 s on 16 vCPUs (AMD EPYC)."]}